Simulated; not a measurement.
{"formula": "TlCrBrCl2", "space_group": "P4/mmm", "property": "magnetic ground state among collinear orders", "method": {"name": "r²SCAN+U+rVV10 (U = 1 eV on Cr)", "program": "dft", "known_error": "On oxides and halides with a U in our tests, it told rightly whether a magnet has a net moment or is an antiferromagnet in 158 of 184, missed measured ordered moments by 0.3 μB on average, and gave an order to 10 of 11 that really have none. Its competing phases and elements may have used any of our builds. Put on one zero, their energies agreed within 0.13 meV per atom in nine of ten, but about one magnetic run in fifty ended in another state."}, "notes": ["The moments are spins alone, and a site's is that within a sphere whose radius is about 0.4 of its atom's shortest bond.", "The values with spin–orbit coupling rest on a further run, with no atom moved and the spins started along c. All the others leave it out.", "The polarisation is averaged over about 0.1 eV."], "caution": "Some of these results are doubtful; see the notes after them.", "structure": {"cell": {"a": 4.888, "c": 5.286}, "sites": [["Tl", "1a", 0, 0, 0], ["Cr", "1d", 0.5, 0.5, 0.5], ["Br", "1c", 0.5, 0.5, 0], ["Cl", "2e", 0, 0.5, 0.5]], "relaxed_in": "r²SCAN+U+rVV10 (U = 1 eV on Cr)", "starting_structure": "a calculated one from the Alexandria database"}, "values": {"magnetic_order": "ferromagnetic", "kind_of_order_is_decided_in_this_method": true, "net_moment_μB_per_formula_unit": 4.0, "magnetisation_T": 0.37, "site_moments_μB": {"Cr": 3.53}, "spin_polarisation_at_fermi_level_percent": 100, "whole_band_gap_of_the_insulating_spin_eV": 4.08, "with_spin_orbit": {"sizes_of_spin_moments_μB": {"Cr": 3.54}, "net_spin_moment_μB_per_formula_unit": 4.0}, "without_it_on_the_same_k_points": {"sizes_of_spin_moments_μB": {"Cr": 3.54}, "net_spin_moment_μB_per_formula_unit": 4.0}, "list_of_orders": [{"order": "parallel spins", "energy_meV_per_magnetic_atom": 0}, {"order": "spins opposed in 1/4 of the Cr–Cr pairs at 4.89 Å and none at 5.27 Å", "energy_meV_per_magnetic_atom": 43}, {"order": "spins opposed in half of the Cr–Cr pairs at 4.89 Å and none at 5.27 Å", "energy_meV_per_magnetic_atom": 95}, {"order": "spins opposed in none of the Cr–Cr pairs at 4.89 Å and all at 5.27 Å", "energy_meV_per_magnetic_atom": 112}, {"order": "spins opposed in all of the Cr–Cr pairs at 4.89 Å and all at 5.27 Å", "energy_meV_per_magnetic_atom": 213}]}, "ground_state": {"method": "r²SCAN+U+rVV10", "program": "dft", "energy_above_hull_meV_per_atom": 23}, "notes_on_the_results": {"notes": ["By their coarse meshes of k-points, the list's energies can be several meV off.", "The pairs that Br or Cl bridges at over 140° are Cr–Cl–Cr at 4.89 Å (180°); and Cr–Br–Cr at 5.29 Å (180°).", "This is the lowest state found from seven collinear starts. The list's distances and energies, per Cr, are from rougher runs with fewer k-points, on the structure relaxed from parallel spins. With the two compared states relaxed and with the full k-points, the best other state of short period (spins opposed in half of the pairs at 4.89 Å and none at 5.27 Å) lies 78 meV per Cr higher. An order that turns over less often, as with two layers up and two down, or unevenly, as with one spin in four, lies closer to parallel spins, at +43 meV per Cr with the full k-points, but isn't counted as the best other state. The list leaves out further states, from +175 up.", "The Cr ions lie on a symmetry axis and, by a rough count from the net moment, may have their d level partly filled, and no run started from a Jahn–Teller distortion that alternates from ion to ion. So r²SCAN+U+rVV10 could have missed a gap that needs such a distortion, or an order of the orbitals or charges.", "The electrons with a U may settle in several states, and this is the lowest that a search found in this cell.", "It is a half-metal, with its gap in the minority spin.", "The crystal comes out as a metal with its U, which suits insulators: a U favours moments, and an order of charges or orbitals that would open a gap can be missed."]}}